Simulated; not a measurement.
{"formula": "Co2MnGe0.75Ga0.25", "space_group": "Fm-3m", "property": "random alloy", "of": {"alloy": "Co2MnGe1-xGax", "x": 0.25}, "method": {"name": "r²SCAN on a special quasirandom cell of 64 atoms, at 0 K and without the entropy of mixing", "program": "The DFT code, and icet 4.0 for the arrangement", "known_error": "We have no test on such alloys, and in our tests on eight alloys of two metals, the mixing energy missed the measured or fitted one by 17 meV per atom on average, and by 48 in Cu–Au."}, "notes": ["In our tests on metals, r²SCAN made strong magnets' moments 14% too large on average, and gave moments to many that have no magnetic order, which can also shift a mixing energy.", "The cell holds only 4 Ga atoms, so it is a rough stand-in for a random alloy.", "The distances are means over each shared site's 8 nearest atoms.", "r²SCAN puts the magnetic metals Cr, Fe and Co too low in energy beside many of their compounds, so one that has been made can seem unstable, most of all where that element is among its competing phases. In our tests, the formation energies of CoSb, Co₂P, Zr₂Co, HfCo₂, FeGe, FeSi and Cr₃Si lay about 0.1 to 0.2 eV per atom above measured ones, but those of Pt's alloys with Cr or Fe (CrPt₃, FePt, FePt₃ and Fe₃Pt) lay about as far below."], "values": {"mixing_energy_meV_per_atom": -5.5, "interaction_parameter_eV_per_shared_site": -0.118, "formation_energy_eV_per_atom": -0.265, "net_spin_moment_μB_per_atom": 1.21, "mean_sizes_of_spin_moments_in_atomic_spheres_μB": {"Co": 0.98, "Mn": 3.11, "Ga": 0.07}, "density_g_per_cm3": 8.86, "volume_Å3_per_atom": 11.47, "volume_above_vegards_law_percent": -0.1, "mean_nearest_neighbour_distances_Å": {"Co–Ge": 2.46, "Co–Ga": 2.48}}, "structure": {"cell": {"a": 5.682}, "sites": [["Co", "8c", 0.25, 0.25, 0.25], ["Mn", "4a", 0, 0, 0], [{"Ge": 0.75, "Ga": 0.25}, "4b", 0.5, 0.5, 0.5]], "relaxed_in": "r²SCAN", "starting_structure": "one between the relaxed Co2MnGe and Co2MnGa, both begun in the structure of Co2MnGe, which is a calculated one from the Materials Project"}, "ground_state": {"method": "r²SCAN", "program": "dft", "energy_above_hull_meV_per_atom": 0}, "notes_on_the_results": {"notes": ["Among measured and predicted phases the hull is of Co2MnGe (Fm-3m) and Mn2Co4GaGe (R-3m), and lies 5 meV per atom below the end members in this structure, from which the mixing energy is taken. The alloy lies below that hull.", "The mixing energy takes the end members on the cell's own k-points, and would be −5.6 meV per atom with them on their usual meshes. In our tests on small cells of metals, the k-points left errors of up to 4 meV per atom in the mixing energy.", "The cell's spins were started in the ferromagnetic order that was found for Co2MnGe, but any on Ga as they lie in Co2MnGa. No other start was tried, so a lower state may exist, and a real alloy's spins may be disordered. The mixing energy is taken from each end member's own lowest state, which for Co2MnGa is ferromagnetic.", "The structure is the supercell's average, in Co2MnGe's symmetry, and the atoms lie up to 0.03 Å from its sites. A learned potential took the relaxation's first steps, and DFT finished it.", "The formation energy is relative to ferromagnetic fcc Co (lower in r²SCAN than its usual form), antiferromagnetic δ-Mn (lower in r²SCAN than its usual form), α-Ga and diamond Ge."]}, "run_times": {"this_property": ["r²SCAN single point, 7 runs (spin-polarised): from 5 s (4 atoms, 6×6×6 k-mesh) to 22 s (8 atoms, 512 k-points, light settings) on 4 vCPUs, summing to 79 s.", "r²SCAN relaxation, 2 runs (spin-polarised): 7 s (4 atoms, 9×9×9 k-mesh, 5 steps) and 19 s (8 atoms, 392 k-points, 8 steps) on 4 vCPUs (AMD EPYC).", "r²SCAN relaxation, 2 runs (spin-polarised): 7 s (8 atoms, 500 k-points, 5 steps) and 8 s (4 atoms, 17×17×17 k-mesh, 4 steps) on 16 vCPUs (AMD EPYC).", "r²SCAN single point, 3 runs (spin-polarised, light settings): from 15 s (4 atoms, 1,024 k-points) to 3.6 min (8 atoms, 512 k-points) on 4 vCPUs (Intel Xeon), summing to 4.5 min.", "r²SCAN single point with band energies (4 atoms, 17×17×17 k-mesh, bands at 145 k-points, spin-polarised): 3 s on one H100 GPU.", "r²SCAN single point with band energies (4 atoms, 17×17×17 k-mesh, bands at 5 k-points, spin-polarised): 8 s on 4 vCPUs (AMD EPYC 9R45).", "The learned potential PET-OMat, first guess at the structure, which DFT may not use (4 atoms): 10 s on 4 vCPUs (AMD EPYC).", "r²SCAN single point, 11 runs: from 5 s (4 atoms, 6×6×6 k-mesh, spin-polarised) to 13 s (8 atoms, 512 k-points, spin-polarised, light settings) on 4 vCPUs (AMD EPYC), summing to 90 s.", "r²SCAN single point, 4 runs (spin-polarised): from 9 s (16 atoms, 256 k-points, light settings) to 14 min (64 atoms, 5×5×5 k-mesh) on 16 vCPUs, summing to 15 min.", "r²SCAN relaxation (4 atoms, 9×9×9 k-mesh, spin-polarised, 5 steps): 9 s on 4 vCPUs (AMD EPYC).", "r²SCAN relaxation, 8 runs (spin-polarised): from 10 s (8 atoms, 392 k-points, 2 steps) to 6.7 min (64 atoms, 4×4×4 k-mesh, 4 steps) on 16 vCPUs (AMD EPYC), summing to 8.5 min.", "r²SCAN single point with band energies (4 atoms, 6,912 k-points, bands at 145 k-points, spin-polarised): 21 s on 4 vCPUs (AMD EPYC).", "The learned potential PET-OMat, relaxations of the shaken end members, with the choice of their supercell (64 atoms): 23 s on 4 vCPUs (AMD EPYC).", "icet and the learned potential PET-OMat, search for a special quasirandom structure, and its relaxation to start DFT from (64 atoms): 19 s on 4 vCPUs (AMD EPYC).", "Together these used 6.9 vCPU-hours and 3 s of an H100.", "Its runs, timed or not, include those on its pure end members."]}}